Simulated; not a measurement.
{"formula": "Li2HgZrF8", "space_group": "I-4", "property": "refractive index and optical absorption", "method": {"name": "r²SCAN by independent particles, moved to HSE06's gap, without excitons, local fields, phonons or spin–orbit coupling", "program": "dft", "known_error": "In our tests on 54 crystals with direct gaps over 1.2 eV, it missed the refractive index measured below the gap by 3% on average, while Abbe numbers were about a quarter too high, and absorption near the edge was often only half the measured."}, "notes": ["If p, d or f levels of Hg form a band edge, spin–orbit coupling mixes them, which can brighten a weak or forbidden transition, though not one that parity forbids, and can shrink the spread between polarisations.", "The onsets rest on HSE06's gap, which is too narrow in such halides, and leave out excitons, which lower a real edge and so take back part of that error. In our tests on five, that gap lay from 1.5 eV under the measured edge of absorption to 0.3 above it.", "The remaining notes are on the crystal's structure and ground state.", "The gap of a halide in r²SCAN is typically 25 to 35% too narrow, by our tests.", "With spin–orbit coupling a gap in r²SCAN is usually too narrow, so it needn't be nearer the real one than the gap without."], "caution": "Some of these results are doubtful; see the notes after them.", "structure": {"cell": {"a": 5.114, "c": 10.727}, "sites": [["Li", "2a", 0, 0, 0], ["Li", "2c", 0, 0.5, 0.25], ["Hg", "2b", 0, 0, 0.5], ["Zr", "2d", 0, 0.5, 0.75], ["F", "8g", 0.1448, 0.2857, 0.9103], ["F", "8g", 0.1866, 0.7834, 0.3177]], "relaxed_in": "r²SCAN", "starting_structure": "a calculated one, made by putting other elements into a structure from the Materials Project or the Crystallography Open Database and relaxing it with the learned potential PET-OMat"}, "values": {"refractive_index_at_long_wavelengths": 1.57, "electronic_permittivity": 2.48, "refractive_index_at_589_nm": 1.59, "refractive_index_at_589_nm_by_polarisation": {"across c": 1.58, "along c": 1.6}, "birefringence_at_long_wavelengths": 0.017, "birefringence_at_589_nm": 0.018, "abbe_number": 65, "onset_of_direct_absorption_at_1_per_μm_eV": 6.43, "onset_above_band_gap_eV": 0.3, "onset_of_direct_absorption_at_10_per_μm_eV": 7.02, "direct_absorption_at_589_nm_per_μm": 0, "efficiency_of_an_ideal_solar_cell_0.5_μm_thick_by_direct_absorption_percent": 0.0}, "ground_state": {"method": "r²SCAN", "program": "dft", "energy_above_hull_meV_per_atom": 0, "magnetic_order": "none"}, "notes_on_the_results": {"notes": ["Every transition is moved up by 1.47 eV, which makes the least direct gap 6.34 eV, as in HSE06. The band gap in HSE06 is 6.12 eV, and without phonons nothing is absorbed between the two.", "The transition across r²SCAN's least direct gap, at Γ, is weak: its Kane energy 2|p|²/m is 0.16 eV, as a mean over polarisations (0.00 across c and 0.47 along c). The first transition at that point whose mean Kane energy is 1 eV or more lies 0.54 eV higher.", "Some polarisation reaches 1 per μm at 6.34 eV, and at 6.45 eV all of them do, a spread of 0.10 eV. By axis, it is first reached at 6.45 eV across c and 6.34 eV along c.", "Up to 13 eV, the mean ε₂, smoothed by 0.1 eV, has 5 peaks, of which the lowest in energy and the most prominent are 1.5 at 7.9 eV, 1.8 at 10.0 eV, 3.3 at 11.9 eV and 3.1 at 12.4 eV.", "Spin–orbit coupling, which is left out, narrows the least direct gap by 0.22 eV, and may move the onsets by as much."]}, "run_times": {"this_property": ["HSE06 single point with band energies (12 atoms, 32 k-points, bands at 3 k-points): 16 s on 16 vCPUs (Intel Xeon).", "r²SCAN single point with independent-particle optics (12 atoms, 128 k-points, 85 bands, k·p interpolation between the k-points): 55 s on 4 vCPUs (Intel Xeon).", "r²SCAN single point with independent-particle optics (12 atoms, 128 k-points, 1 k-point for the optics, 27 empty bands): 25 s on 4 vCPUs (Intel Xeon).", "Together these used 9.6 vCPU-minutes."]}}